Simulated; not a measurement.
{"material": "amorphous La₈₁Si₁₉ oxide", "family": "amorphous high-κ oxides", "design": {"base": "La", "second": "Si", "second_percent": 19, "third": null, "third_percent": 0, "fourth": null, "fourth_percent": 0, "nitrogen": 0}, "nominal_atomic_percent": {"La": 31.21, "O": 61.46, "Si": 7.32}, "method": "One cell of this glass, which learned potentials quenched from the melt and DFT then relaxed. One cell's values scatter about the glass's. Springs kept the hot anions from pairing. So fast a quench leaves more disorder than a real glass has, and the composition may really crystallise or unmix. VASP then calculated the cells in r²SCAN+rVV10 at one k-point, without spin. A cell counts as relaxed if no force is over 0.15 eV/Å. A learned potential proposes how the ions follow a strain or a field, and directions in which it slides are pinned. That can leave one cell's modulus a fifth too high. The moduli are Voigt's averages, an upper bound. Neighbours are counted within 1.32 times the cation's usual distance to its three nearest anions, and their means are over the cations. The mean bond length averages each kind of bond's median. The formation energy is from the elements' crystals and molecules, whose runs had their own cutoff and k-meshes, with no correction. The electrons' responses are plain r²SCAN's. The spectrum is of independent electrons on a finer mesh, with the empty bands raised by HSE06's shift. Tauc's line is fitted where α is 30,000 to 200,000 per cm, and no gap is given where it ends well below the cells' lowest transitions. The index is at 633 nm, from ε∞ in a finite field, with that spectrum's dispersion.", "check_against_measurements": {"summary": "Against measurements on dense films and bulk glasses of oxides and oxynitrides, this method's mean error, and its root-mean-square error in a change, were: density 1% low and 5% (45 cases); Young's modulus 18% low and 21% (29 cases); index 1% high and 3% (34 cases); dielectric constant κ 3% low and 37% (76 cases); Tauc gap 13% low and 23% (31 cases, and 1 with no value). Over amorphous materials of all sorts, they were 1% high and 2% for 50 bond lengths, and 1% high and 13% for 53 coordination numbers. No formation energy or thermal conductivity was compared.", "properties": {"density": {"bar": "met", "least_change_taken_as_resolved": "12%"}, "Young's modulus": {"bar": "missed, with an error in a change of 21% (23% among films), against a bar of 11% and 64% for predicting no change", "least_change_taken_as_resolved": "26%"}, "refractive index": {"bar": "missed, with an error in a change of 4.1% among films, against a bar of 3.5% and 19% for predicting no change", "least_change_taken_as_resolved": "7%"}, "dielectric constant κ": {"bar": "missed, with an error in a change of 37% (45% among films), against a bar of 15% and 90% for predicting no change", "least_change_taken_as_resolved": "57%"}, "Tauc gap": {"bar": "missed, with an error in a change of 23%, against a bar of 9% and 39% for predicting no change", "least_change_taken_as_resolved": "26%"}, "mean bond length": {"bar": "missed, with an error in a change of 2.7% among films, against a bar of 2% and 22% for predicting no change", "least_change_taken_as_resolved": "4%"}, "mean coordination number": {"bar": "missed, with an error in a change of 13% (15% among films), against a bar of 10% and 69% for predicting no change", "least_change_taken_as_resolved": "17%"}}}, "known_limit": "In the comparison with measurements, five of nine films with much La or Zr had a calculated κ of 1.6 to 1.8 times the measured one, though two of LaLuO₃ had a third too little. So a rise in κ that comes from adding either may not be real.", "atoms_in_the_cell": {"La": 32, "O": 62, "Si": 7}, "density_g_per_cm3": 5.867, "youngs_modulus_gpa": 84.424, "mean_coordination": 6.179, "mean_bond_length_angstrom": 2.378, "formation_energy_ev_per_atom": -3.613, "static_dielectric_constant": 23.043, "refractive_index": 2.007, "tauc_gap_ev": 5.197, "bulk_modulus_gpa": 80.006, "shear_modulus_gpa": 31.879, "electronic_dielectric_constant": 3.912, "hse06_gap_between_levels_at_gamma_ev": 5.27, "failures": [], "structure_from_the_learned_potential": {"cubic_cell_side_angstrom": 11.702, "positions_angstrom": {"La": [[7.955, 8.63, 9.041], [5.785, 6.79, 6.469], [10.809, 7.004, 3.003], [3.868, 10.561, 5.01], [1.783, 10.391, 8.416], [8.493, 2.452, 11.503], [6.073, 0.262, 2.255], [0.059, 7.872, 9.982], [11.307, 4.175, 8.895], [0.435, 10.259, 2.835], [5.605, 5.973, 10.737], [7.658, 9.806, 4.899], [7.785, 4.792, 3.696], [9.043, 6.333, 11.567], [5.6, 11.645, 8.116], [0.119, 4.206, 5.02], [2.2, 1.865, 2.726], [2.941, 5.322, 8.398], [9.956, 6.817, 6.759], [10.841, 10.289, 6.084], [4.906, 2.434, 5.161], [9.907, 1.241, 3.294], [9.369, 0.643, 8.55], [3.201, 10.273, 0.079], [3.518, 5.465, 4.016], [1.581, 7.648, 6.023], [6.419, 7.776, 2.084], [2.058, 5.084, 0.384], [9.15, 10.306, 0.756], [1.438, 1.443, 6.518], [0.287, 0.705, 11.367], [7.368, 4.013, 8.288]], "O": [[4.115, 10.142, 9.311], [6.801, 0.545, 4.625], [2.159, 0.692, 9.694], [3.999, 8.052, 10.869], [5.671, 2.968, 0.292], [10.701, 8.895, 1.699], [9.324, 3.656, 1.903], [1.25, 5.97, 4.022], [7.833, 5.966, 7.155], [3.724, 3.816, 2.005], [7.164, 7.645, 11.468], [0.572, 0.928, 4.297], [11.329, 8.32, 4.876], [4.06, 0.773, 3.64], [3.901, 6.916, 2.084], [6.071, 5.143, 1.693], [9.635, 8.65, 10.637], [1.957, 8.713, 1.71], [7.293, 9.932, 2.425], [4.944, 0.447, 0.042], [1.101, 9.993, 10.612], [1.083, 5.711, 10.092], [1.989, 2.686, 11.35], [11.462, 2.916, 6.869], [2.606, 3.191, 4.872], [8.887, 0.324, 6.173], [11.58, 0.055, 7.849], [3.619, 4.991, 10.644], [5.604, 7.926, 8.778], [2.895, 8.007, 8.422], [1.884, 11.681, 1.395], [7.641, 4.75, 10.566], [0.455, 5.663, 6.959], [4.237, 2.221, 9.829], [2.023, 3.095, 8.654], [9.291, 2.859, 9.097], [6.84, 1.901, 6.884], [6.031, 2.785, 2.88], [9.739, 0.395, 10.799], [9.884, 5.514, 4.698], [3.846, 0.728, 6.612], [6.731, 7.646, 4.426], [10.899, 0.04, 1.578], [5.327, 5.128, 8.409], [11.223, 5.453, 1.077], [5.663, 10.008, 6.324], [8.451, 2.63, 4.848], [6.688, 1.632, 10.004], [8.166, 0.859, 1.548], [9.872, 10.74, 3.97], [8.914, 8.949, 6.782], [3.072, 8.33, 4.165], [3.493, 6.205, 6.227], [10.073, 6.239, 9.147], [5.684, 4.727, 4.997], [0.177, 3.24, 2.41], [10.872, 3.132, 11.585], [0.068, 8.646, 7.82], [7.59, 10.775, 8.881], [4.395, 9.545, 2.256], [8.559, 6.589, 2.196], [1.744, 10.298, 5.983]], "Si": [[5.338, 3.705, 1.744], [5.359, 1.77, 10.914], [2.601, 2.233, 9.909], [7.789, 1.383, 5.643], [3.286, 8.349, 2.547], [10.841, 3.883, 1.335], [4.18, 8.495, 9.323]]}}, "structure_relaxed_by_dft": {"cubic_cell_side_angstrom": 11.682, "positions_angstrom": {"La": [[7.953, 8.601, 9.03], [5.769, 6.804, 6.462], [10.804, 6.976, 2.996], [3.86, 10.53, 4.986], [1.769, 10.386, 8.403], [8.474, 2.453, 11.473], [6.062, 0.282, 2.24], [0.051, 7.889, 10.003], [11.292, 4.189, 8.904], [0.444, 10.225, 2.814], [5.608, 5.969, 10.721], [7.638, 9.783, 4.871], [7.764, 4.795, 3.7], [9.032, 6.327, 11.577], [5.585, 11.626, 8.101], [0.107, 4.185, 5.009], [2.178, 1.863, 2.7], [2.942, 5.33, 8.42], [9.945, 6.817, 6.743], [10.831, 10.291, 6.061], [4.916, 2.417, 5.135], [9.887, 1.233, 3.297], [9.339, 0.66, 8.527], [3.209, 10.25, 0.071], [3.513, 5.44, 4.022], [1.59, 7.642, 6.019], [6.38, 7.757, 2.073], [2.086, 5.138, 0.429], [9.121, 10.286, 0.792], [1.453, 1.458, 6.525], [0.281, 0.683, 11.333], [7.338, 4.001, 8.266]], "O": [[4.102, 10.139, 9.299], [6.807, 0.543, 4.606], [2.157, 0.697, 9.695], [3.975, 8.03, 10.849], [5.681, 2.915, 0.317], [10.692, 8.858, 1.676], [9.281, 3.688, 1.866], [1.249, 5.927, 3.98], [7.81, 5.968, 7.147], [3.727, 3.784, 2.026], [7.151, 7.644, 11.459], [0.555, 0.918, 4.306], [11.315, 8.297, 4.857], [4.046, 0.765, 3.612], [3.878, 6.864, 2.071], [6.057, 5.142, 1.677], [9.598, 8.65, 10.63], [1.93, 8.648, 1.671], [7.251, 9.91, 2.422], [4.966, 0.402, 0.008], [1.099, 9.988, 10.597], [1.101, 5.751, 10.105], [1.987, 2.686, 11.379], [11.452, 2.917, 6.878], [2.599, 3.178, 4.885], [8.928, 0.352, 6.123], [11.55, 0.058, 7.853], [3.63, 4.963, 10.666], [5.607, 7.927, 8.773], [2.899, 8.0, 8.383], [1.892, 11.645, 1.396], [7.638, 4.753, 10.566], [0.451, 5.659, 6.946], [4.235, 2.223, 9.817], [2.013, 3.112, 8.675], [9.272, 2.88, 9.078], [6.847, 1.884, 6.882], [6.047, 2.79, 2.898], [9.711, 0.389, 10.774], [9.865, 5.506, 4.691], [3.857, 0.723, 6.596], [6.692, 7.618, 4.4], [10.886, 0.044, 1.58], [5.315, 5.134, 8.415], [11.22, 5.437, 1.064], [5.639, 9.967, 6.296], [8.441, 2.656, 4.836], [6.692, 1.633, 9.959], [8.15, 0.867, 1.547], [9.838, 10.692, 3.925], [8.902, 8.938, 6.725], [3.043, 8.32, 4.134], [3.483, 6.203, 6.22], [10.056, 6.241, 9.136], [5.668, 4.711, 5.016], [0.129, 3.206, 2.434], [10.854, 3.106, 11.551], [0.055, 8.646, 7.821], [7.578, 10.744, 8.813], [4.372, 9.508, 2.214], [8.542, 6.597, 2.206], [1.743, 10.267, 5.975]], "Si": [[5.342, 3.691, 1.747], [5.367, 1.748, 10.882], [2.597, 2.243, 9.932], [7.794, 1.391, 5.624], [3.265, 8.307, 2.513], [10.818, 3.865, 1.322], [4.173, 8.49, 9.304]]}}, "run_times": ["melt and quench on the learned potential PET-MAD-S 1.6 (with VASP's single points, to correct its pressure), 6 runs (101 to 104 atoms): 4,390 to 8,163 s each on 4 vCPUs (AMD EPYC, Intel Xeon).", "r²SCAN+rVV10 relaxation in VASP, 6 runs (101 to 104 atoms): 681 to 1,294 s each on 16 vCPUs (AMD EPYC, Intel Xeon).", "r²SCAN response to a field in VASP, 4 runs (101 to 104 atoms): 1,771 to 5,087 s each on 16 vCPUs (AMD EPYC, Intel Xeon).", "r²SCAN+rVV10 force constants in VASP, 4 runs (101 to 104 atoms): 1,684 to 2,998 s each on 16 vCPUs (AMD EPYC, Intel Xeon).", "r²SCAN+rVV10 elastic constants in VASP, 6 runs (101 to 104 atoms): 2,502 to 3,332 s each on 16 vCPUs (AMD EPYC, Intel Xeon).", "HSE06 levels in VASP, 4 runs (101 to 104 atoms): 468 to 541 s each on 16 vCPUs (AMD EPYC, Intel Xeon).", "r²SCAN optical spectrum in VASP, 4 runs (101 to 104 atoms): 1,383 to 2,120 s each on 16 vCPUs (AMD EPYC, Intel Xeon).", "r²SCAN response to a field in VASP (again, by damped steps, as the Born charges had missed their sum rule) (104 atoms): 7,327 s on 16 vCPUs (AMD EPYC)."]}